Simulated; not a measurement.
{"formula": "Zr5Sn3", "space_group": "P6_3/mcm", "property": "relaxed structure and ground state", "method": {"name": "optB86b-vdW", "program": "VASP 6.6.1", "in_general": "The crystal is relaxed with density functional theory in VASP, a plane-wave PAW code, using optB86b-vdW, a nonlocal van der Waals functional, with spin. DFT starts from a learned potential's guess (PET-MAD or PET-OMat) where that lies near the starting structure, and from the starting structure too where the guess goes far. A few collinear magnetic orders are tried wherever a moment survives, and the relaxation keeps the starting symmetry unless such an order lowers it. All this is at 0 K, for perfectly ordered crystals, without zero-point energy, spin–orbit coupling or a Hubbard U. VASP gives the energies, forces and stresses, and our own optimiser moves the atoms and the cell, with the stress corrected for the finite cutoff."}, "structure": {"cell": {"a": 8.483, "c": 5.758}, "sites": [["Zr", "4d", "1/3", "2/3", 0], ["Zr", "6g", 0.2467, 0, 0.25], ["Sn", "6g", 0.6083, 0, 0.25]], "relaxed_in": "optB86b-vdW", "starting_structure": "a calculated one from the Materials Project", "before_relaxation": {"space_group": "P6_3/mcm", "cell": {"a": 8.524, "c": 5.798}, "sites": [["Zr", "4d", "1/3", "2/3", 0], ["Zr", "6g", 0.2493, 0, 0.25], ["Sn", "6g", 0.6092, 0, 0.25]]}}, "values": {"volume_Å3_per_atom": 22.43, "density_g_per_cm3": 7.52, "formation_energy_eV_per_atom": -0.6, "band_gap_eV": 0.0, "magnetic_order": "none"}, "notes_on_the_results": {"notes": ["Relaxed Zr₅Sn₃: space group P6_3/mcm, 16 atoms in the primitive cell, 22.43 Å³ per atom, 7.52 g/cm³", "Neighbours: Zr1 has 8 Zr (2 at 2.88 and 6 at 3.56 Å) and 6 Sn at 2.99 Å. Zr2 has 5 Sn (2 at 2.91, 1 at 3.07 and 2 at 3.13 Å) and 10 Zr (8 at 3.56 and 2 at 3.62 Å). Sn has 9 Zr at 2.91 to 3.13 Å and 2 Sn at 3.42 Å.", "Formation energy: −0.600 eV per atom, from hcp Zr (space group P6_3/mmc) and white Sn (space group I4_1/amd; optB86b-vdW puts this form 23 meV per atom lower than grey Sn).", "Magnetism: no moments. No lower state came from starting with parallel spins.", "Band gap (optB86b-vdW): none, so it is a metal. The density of states at the Fermi level, averaged over about 0.1 eV, is 0.54 per eV per atom."]}, "run_times": {"this_calculation": ["VASP, optB86b-vdW single point, 4 runs (16 atoms): from 97 s (36 k-points, spin-polarised, light settings) to 3.9 min (96 k-points, spin-polarised, light settings) on 32 vCPUs, summing to 11 min.", "The learned potential PET-OMat, finite-difference Hessian to precondition DFT's relaxation, 2 runs (16 atoms): 12 to 14 s each on 4 vCPUs (AMD EPYC).", "VASP, optB86b-vdW relaxation, 2 runs (16 atoms): 11 min (175 k-points, 3 steps) and 11 min (80 k-points, 4 steps) on 32 vCPUs.", "VASP, optB86b-vdW single point with band energies (16 atoms, 175 k-points, bands at 64 k-points): 12 min on 32 vCPUs (Intel Xeon).", "Together these used 24 vCPU-hours."]}}